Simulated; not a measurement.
{"formula": "Hf3Co2Au", "space_group": "P4/mmm", "property": "Bader charges", "method": {"name": "r²SCAN, with Bader's analysis of the density", "program": "our DFT code", "known_error": "In our tests on over 100 crystals, our DFT code's and VASP's mean charges of an element differed by 0.01 e in the median, and by about 0.3 e at most, in perchlorates, where our DFT code's match a calculation with all the electrons."}, "notes": ["Sites are numbered by element in the order of the structure's list, and are given only where an element's atoms differ by 0.05 e or more.", "A Bader charge is not an oxidation state: in a salt it's usually smaller, and in an alloy it also counts how the atoms share the space.", "Our own script averages the atoms' charges, and gives any maximum of the density on a bond between two like atoms of a non-metal or metalloid to those atoms.", "Electrons between the atoms, as in an electride, count as an atom's unless the density has a maximum there.", "The values leave out spin–orbit coupling.", "The remaining notes are on the crystal's structure and ground state.", "r²SCAN puts the magnetic metals Cr, Fe and Co too low in energy beside many of their compounds, so one that has been made can seem unstable, most of all where that element is among its competing phases.", "r²SCAN can give a metal moments that are too large, or that the real one lacks, and can choose the wrong order."], "caution": "The crystal's structure or ground state is in some doubt; see the notes after the results.", "values": {"mean_charges_e": {"Hf": 1.41, "Co": -1.36, "Au": -1.5}, "charges_of_unlike_sites_e": {"Hf1": 1.35, "Hf2": 1.43}, "mean_basin_volumes_Å3": {"Hf": 14.4, "Co": 17.9, "Au": 23.7}}, "structure": {"cell": {"a": 3.188, "c": 10.085}, "sites": [["Hf", "1a", 0, 0, 0], ["Hf", "2g", 0, 0, 0.3127], ["Co", "2h", 0.5, 0.5, 0.1564], ["Au", "1d", 0.5, 0.5, 0.5]], "relaxed_in": "r²SCAN", "starting_structure": "a calculated one from the Alexandria database"}, "ground_state": {"method": "r²SCAN", "program": "our DFT code", "energy_above_hull_meV_per_atom": 59, "magnetic_order": "antiferromagnetic", "kind_of_order_is_decided_in_this_method": false}, "notes_on_the_results": {"notes": ["The remaining notes are on the crystal's structure and ground state.", "The magnetic order is undecided, since the lowest states are too close to rank with confidence."]}, "run_times": {"this_property": ["Our DFT code, r²SCAN single point with Bader charges (12 atoms, 484 k-points, spin-polarised): 34 s on 16 vCPUs (AMD EPYC)."]}}